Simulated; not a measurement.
{"series": "Si in place of Au at the dislocations of Au", "what_changes": "the dislocation", "about": "These values are gathered from the members' own records, and the series may have further members that aren't given here. A pair of members is compared in the methods that have both. The methods disagree on it if two put it in opposite orders, each by more than any stated margin, and it's otherwise too close to tell if one is within that margin. Signs are counted likewise. A percentage is null where the mean size is within the margin. Agreement between methods doesn't show that they're right.", "quantities": [{"quantity": "the binding energy at the best place found, in eV (positive for attraction)", "methods_and_checks": ["Plane-wave PAW DFT, on periodic arrays of dislocations 1 to 4 nm apart. PBEsol relaxed the structures, or RPBE those of Fe, Co and Ni, and the other methods are single points. This kind of calculation narrowly missed its check against measurements. r²SCAN gave 9 of 13 bindings within a factor of 1.5 (median error 18%), while H in Al, N in Fe, O in Ta and Ag in Al were 36 to 70% too weak. Differences between like cases had 13 of 16 signs right, but a median error of 53%, where 50% was allowed. That covers only the hosts Al, Fe, Ni, Cu, Ag, Ta and W."], "members": [{"member": "1/2⟨110⟩ 60° dislocation", "note": "Its record lists doubts."}, {"member": "1/2⟨110⟩ edge dislocation", "note": "Its record lists doubts.", "RPBE": 0.4}]}]}